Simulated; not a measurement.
{"formula": "Li2Fe2SiO6", "space_group": "C222", "property": "effective masses", "method": {"name": "r²SCAN+U without spin–orbit coupling or phonons, as the bare bands' conductivity masses, averaged over each edge's carriers at 300 K", "program": "The DFT code and BoltzTraP2 26.3.1"}, "notes": ["A carrier's mass is the harmonic mean over directions.", "The distance to the next band is the least at one k-point, among the states within 0.1 eV of the edge.", "The moments are held in their order, which a real crystal may have lost at 300 K. Another order, even of nearly the same energy, can halve or double a heavy mass.", "Values are capped at 50 mₑ. A heavier mass is only rough, and the interpolation's noise can make it far too light.", "These masses can depend strongly on the U, and with the same U two codes differed by a quarter in one of our tests. Real carriers in such a crystal may hop as small polarons, which are left out.", "The remaining notes are on the crystal's structure and ground state.", "In our tests on oxides, the gap in r²SCAN with a U missed measured ones by 0.5 eV on average, and was about as often too wide as too narrow.", "r²SCAN+U can choose the wrong magnetic order, or give one to a crystal that really has none."], "caution": "Some of these results are doubtful; see the notes after them.", "values": {"electron_mass_mₑ": 40, "electron_masses_by_direction_mₑ": {"along a": 19, "along b": "over 50", "along c": "over 50"}, "electron_density_of_states_mass_mₑ": 15, "effective_density_of_conduction_states_at_300_K_per_cm3": 1.5e+21, "distance_to_the_next_conduction_band_of_its_spin_eV": 0.0, "hole_mass_mₑ": 3.4, "hole_masses_by_direction_mₑ": {"along b": 2.2, "along a": 4.2, "along c": 5.2}, "hole_density_of_states_mass_mₑ": 3.3, "effective_density_of_valence_states_at_300_K_per_cm3": 1.5e+20, "distance_to_the_next_valence_band_of_its_spin_eV": 0.07}, "structure": {"cell": {"a": 5.276, "b": 9.555, "c": 6.008}, "sites": [["Li", "4i", 0, 0, 0.2828], ["Fe", "4k", 0.25, 0.25, 0.331], ["Si", "2b", 0, 0.5, 0], ["O", "4h", 0, 0.1651, 0.5], ["O", "8l", 0.1901, 0.4087, 0.155]], "relaxed_in": "r²SCAN+U (U = 2.5 eV on Fe)", "starting_structure": "a calculated one from the Alexandria database"}, "ground_state": {"method": "r²SCAN+U", "program": "dft", "energy_above_hull_meV_per_atom": 96, "magnetic_order": "antiferromagnetic"}, "notes_on_the_results": {"notes": ["Electrons: 19.0 mₑ along a, 77 along b and 100 along c, with a harmonic mean of 39.8. Their density-of-states mass, with all bands and valleys, is 15.2 mₑ. At the edge's own wavevector, the next band of its spin lies 0.07 eV higher. Among the states within 0.1 eV of the edge, that vertical distance falls to zero.", "The magnetic cell is twice as large as the crystal's primitive cell. That folds the bands, so the next band can be the same one, brought from another wavevector."], "on_the_method": {"known_error": "We have no test on magnets or on bands as narrow as its electrons' and holes', whose masses depend strongly on the functional and the U, and whose real carriers often hop as small polarons."}}, "run_times": {"this_property": ["r²SCAN+U single point with band energies, 5 runs (22 atoms, 135 k-points, spin-polarised): from 30 s (bands at 35 k-points) to 2.3 min (bands at 320 k-points) on 16 vCPUs (Intel Xeon), summing to 6.8 min.", "BoltzTraP2, band interpolation and Boltzmann transport (22 atoms, 24 bands, 232 irreducible k-points): 9 s on 4 vCPUs (Intel Xeon).", "Together these used 1.8 vCPU-hours."]}}